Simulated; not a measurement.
{"formula": "In4Te3", "space_group": "Pnnm", "property": "relaxed structure and ground state", "method": {"name": "PBE+D3", "program": "dft", "in_general": "The crystal is relaxed with density functional theory in a plane-wave PAW code, using PBE+D3, with spin. That is PBE, a GGA functional, with the D3(BJ) correction for dispersion forces. DFT starts from a learned potential's guess (PET-MAD or PET-OMat) where that lies near the starting structure, and from the starting structure too where the guess goes far. A few collinear magnetic orders are tried wherever a moment survives, and the relaxation keeps the starting symmetry unless such an order lowers it. All this is at 0 K, for perfectly ordered crystals, without zero-point energy, spin–orbit coupling or a Hubbard U.", "caveats": ["Spin–orbit coupling, which is left out, may narrow or close this gap. In our tests on 257 tellurides, pooled over methods from PBE and r²SCAN to hybrids and G₀W₀, it took 0.2 eV off the gap in the median, and up to 0.6."]}, "structure": {"cell": {"a": 12.773, "b": 15.497, "c": 4.478}, "sites": [["In", "4g", 0.0241, 0.1821, 0], ["In", "4g", 0.1029, 0.4281, 0], ["In", "4g", 0.147, 0.0325, 0], ["In", "4g", 0.157, 0.7134, 0], ["Te", "4g", 0.3523, 0.4167, 0], ["Te", "4g", 0.3634, 0.0926, 0], ["Te", "4g", 0.3659, 0.7757, 0]], "relaxed_in": "PBE+D3", "starting_structure": "a measured one from the Crystallography Open Database", "before_relaxation": {"space_group": "Pnnm", "cell": {"a": 12.756, "b": 15.63, "c": 4.441}, "sites": [["In", "4g", 0.0248, 0.1831, 0], ["In", "4g", 0.1019, 0.4276, 0], ["In", "4g", 0.1459, 0.036, 0], ["In", "4g", 0.1551, 0.7154, 0], ["Te", "4g", 0.3519, 0.4223, 0], ["Te", "4g", 0.3605, 0.0965, 0], ["Te", "4g", 0.3626, 0.7739, 0]]}}, "values": {"volume_Å3_per_atom": 31.66, "density_g_per_cm3": 6.31, "formation_energy_eV_per_atom": -0.251, "band_gap_eV": 0.11, "least_direct_gap_eV": 0.11, "magnetic_order": "none"}, "measured": ["Measured at an unlisted temperature: a = 12.756 Å, b = 15.630 Å and c = 4.441 Å (Hogg and Sutherland, Acta Crystallographica B 29, 2483, 1973; COD 2106339). The relaxed volume is 0.1% larger. In the measured cell, the relaxed fractional coordinates put every atom within 0.09 Å of its measured place."], "notes_on_the_results": {"notes": ["Relaxed In₄Te₃: space group Pnnm, 28 atoms in the primitive cell, 31.66 Å³ per atom, 6.31 g/cm³", "Neighbours: In1 has 2 In at 2.80 and 2.82 Å and 4 Te (2 at 3.01 and 2 at 3.49 Å) [InTe₄, all to one side, with angles of 80, 92, 96 and 169°]. In2 has 7 Te at 3.19 to 3.81 Å and 1 In at 3.45 Å. In3 and In4 have 1 In at 2.80 to 2.82 Å and 3 Te at 2.84 to 2.93 Å [InTe₃, with angles of 100, 101, 103 and 108°]. Te1 has 5 In (2 at 2.87, 1 at 3.19 and 2 at 3.49 Å). Te2 has 7 In (3 at 2.92 to 2.93 and 4 at 3.42 to 3.81 Å). Te3 has 5 In (1 at 2.84, 2 at 3.01 and 2 at 3.28 Å).", "DFT ends in this structure both from the starting structure and from a learned potential's guess.", "Formation energy: −0.251 eV per atom, from fcc In (space group Fm-3m, not its usual form) and trigonal Te (space group P3_121).", "Magnetism: no moments survive from a start with parallel spins.", "Band gap (PBE+D3): 0.11 eV, direct, at a point near k = (0, 0.07, 0). Spin–orbit coupling, which is left out, may narrow or close this gap. In our tests on 257 tellurides, pooled over methods from PBE and r²SCAN to hybrids and G₀W₀, it took 0.2 eV off the gap in the median, and up to 0.6. Here k is in the reciprocal axes of the conventional cell."]}, "run_times": {"this_calculation": ["The learned potential PET-MAD, first guess at the structure, which DFT may not use (28 atoms): 17 s on 4 vCPUs (AMD EPYC).", "PBE+D3 single point, 4 runs (28 atoms, 12 k-points): from 11 s (light settings) to 63 s (spin-polarised) on 4 vCPUs (AMD EPYC), summing to 2.6 min.", "PBE+D3 relaxation, 4 runs (28 atoms): from 14 s (12 k-points, 6 steps) to 2.0 min (60 k-points, 9 steps) on 16 vCPUs, summing to 3.0 min.", "PBE+D3 single point with band energies, 5 runs (28 atoms, 32 k-points): from 20 s (bands at 21 k-points) to 39 s (bands at 66 k-points) on 16 vCPUs, summing to 2.2 min.", "s-dftd3, D3 dispersion energies at several volumes (28 atoms): 2 s on 4 vCPUs (AMD EPYC).", "Together these used 94 vCPU-minutes."]}}